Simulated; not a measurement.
{"formula": "Zn3TeO6", "space_group": "C2/c", "property": "band gap", "method": {"name": "HSE06, without phonons or spin–orbit coupling, but for the values that name the coupling", "program": "dft", "known_error": "In our tests on 31 oxides and halides of Zn, Cd, Ga, In, Ge, Sn or Sb, HSE06's gap was nearly always narrower than the measured one, by 0.55 eV on average."}, "notes": ["The change that spin–orbit coupling makes to the gap is from HSE06 made self-consistent with it.", "Coordinates of k are in the reciprocal axes of the conventional cell.", "The remaining notes are on the crystal's structure and ground state.", "A real form can lie above another if it is made at high pressure or temperature. DFT can also misrank two forms, as r²SCAN puts rutile above anatase, and hcp Co above bcc."], "caution": "The crystal's structure or ground state is in some doubt; see the notes after the results.", "structure": {"cell": {"a": 14.878, "b": 8.848, "c": 10.352, "beta": 93.03}, "sites": [["Zn", "4e", 0, 0.2006, 0.25], ["Zn", "8f", 0.0263, 0.3498, 0.5507], ["Zn", "8f", 0.1367, 0.1383, 0.7575], ["Zn", "8f", 0.1626, 0.2652, 0.0576], ["Zn", "8f", 0.2036, 0.1384, 0.4265], ["Te", "4a", 0, 0, 0], ["Te", "8f", 0.1641, 0.4978, 0.3039], ["O", "8f", 0.0708, 0.0215, 0.1583], ["O", "8f", 0.0715, 0.1603, 0.9288], ["O", "8f", 0.0733, 0.1639, 0.4396], ["O", "8f", 0.0729, 0.4978, 0.9277], ["O", "8f", 0.1004, 0.343, 0.2035], ["O", "8f", 0.1094, 0.3423, 0.7], ["O", "8f", 0.2249, 0.3456, 0.9031], ["O", "8f", 0.2368, 0.3493, 0.3985], ["O", "8f", 0.2421, 0.0194, 0.8202]], "relaxed_in": "r²SCAN", "starting_structure": "a measured one from the Crystallography Open Database"}, "values": {"band_gap_eV": 3.22, "gap_type": "indirect", "valence_top_at": "zone-boundary point k = (1, 0, 0)", "conduction_bottom_at": "Γ", "least_direct_gap_eV": 3.32, "least_direct_gap_at": "Γ", "band_gap_with_spin_orbit_eV": 3.23, "least_direct_gap_with_spin_orbit_eV": 3.33}, "ground_state": {"method": "r²SCAN", "program": "dft", "energy_above_hull_meV_per_atom": 6, "band_gap_eV": 1.97, "band_gap_with_spin_orbit_eV": 1.97, "magnetic_order": "none"}, "notes_on_the_results": {"notes": ["The remaining notes are on the crystal's structure and ground state.", "The crystal lies 6 meV per atom above another structure of this formula, one built by analogy with a form of Zn₂CoTeO₆, in space group C2/c too but with its atoms arranged differently."]}, "run_times": {"this_property": ["HSE06 single point with band energies, 2 runs (60 atoms): 46 s (9 k-points, bands at 1 k-point) and 91 s (18 k-points, bands at 4 k-points) on 32 vCPUs (AMD EPYC).", "HSE06+SOC single point with band energies (60 atoms, 9 k-points, bands at 1 k-point): 15 min on 8 vCPUs (AMD EPYC).", "Together these used 3.2 vCPU-hours."]}}